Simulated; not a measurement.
{"formula": "Ti6Ru5Ir", "space_group": "Immm", "property": "relaxed structure and formation energy", "method": {"name": "r²SCAN", "program": "dft", "known_error": "On alloys and other crystals with few anions or none in our tests, it missed measured formation enthalpies by 0.05 eV per atom and volumes by 1.5% on average. Its competing phases and elements may have used any of our builds. Put on one zero, their energies agreed within 0.13 meV per atom in nine of ten, but about one magnetic run in fifty ended in another state."}, "notes": ["A learned potential took the relaxation's first steps, and DFT finished it. No distortion of lower symmetry was looked for, except any that an order of spins or orbitals brings, so the crystal may be unstable against one.", "The values with spin–orbit coupling rest on a further run, with no atom moved. All the others leave it out.", "The hull is built from a list of measured and predicted phases of these elements, in the same method. Most of those were relaxed by a learned potential and then loosely by DFT, which in a few left the potential's cell as it was.", "In our tests the cohesive energies of 22 transition metals missed by 0.4 eV per atom on average, and a compound carries its elements' errors in proportion.", "The states at the Fermi level are averaged over about 0.1 eV.", "A label such as Ti1 counts that element's sites, in the structure's order.", "The formation energy is relative to ω-Ti (lower in r²SCAN than its usual form), hcp Ru and fcc Ir.", "Our list of phases has no other structure of this formula, so none was compared."], "values": {"formation_energy_eV_per_atom": -0.865, "energy_above_hull_meV_per_atom": 0, "cohesive_energy_eV_per_atom": 6.42, "band_gap_eV": 0.0, "states_at_fermi_level_per_eV_per_atom": 0.24, "unenhanced_sommerfeld_coefficient_mJ_per_K2_per_mol_of_atoms": 0.57, "density_g_per_cm3": 9.43, "volume_Å3_per_atom": 14.45, "magnetic_order": "none", "formation_energy_with_spin_orbit_eV_per_atom": -0.864, "band_gap_with_spin_orbit_eV": 0.0, "states_at_fermi_level_with_spin_orbit_per_eV_per_atom": 0.24, "dimensions_of_bonding": 3, "is_polar": false, "nearest_neighbours_Å": {"Ti–Ru": 2.64, "Ti–Ir": 2.67}, "neighbours": {"Ti1": "6 Ru (4 at 2.65 and 2 at 2.66 Å), 2 Ir at 2.67 Å and 6 Ti (1 at 3.03, 4 at 3.08 and 1 at 3.11 Å)", "Ti2": "7 Ru at 2.64 to 2.67 Å, 1 Ir at 2.68 Å and 6 Ti at 3.04 to 3.09 Å", "Ru1": "8 Ti (4 at 2.65 and 4 at 2.67 Å), 2 Ir at 3.07 Å and 4 Ru at 3.07 Å", "Ru2": "8 Ti (2 at 2.64 and 6 at 2.65 Å) and 6 Ru (4 at 3.07 and 2 at 3.08 Å)", "Ru3": "8 Ti (2 at 2.65 and 6 at 2.66 Å), 2 Ir at 3.06 Å and 4 Ru (2 at 3.07 and 2 at 3.08 Å)", "Ir": "8 Ti (4 at 2.67 and 4 at 2.68 Å) and 6 Ru (4 at 3.06 and 2 at 3.07 Å)"}, "lowest_mixture_of_other_formulas": [{"formula": "TiRu", "space_group": "Pm-3m", "share_of_atoms": 0.833, "formation_energy_eV_per_atom": -0.839, "structure_is_from": "the Materials Project"}, {"formula": "TiIr", "space_group": "Cmmm", "share_of_atoms": 0.167, "formation_energy_eV_per_atom": -0.957, "structure_is_from": "OQMD"}], "energy_above_that_mixture_meV_per_atom": -7}, "structure": {"cell": {"a": 4.341, "b": 6.137, "c": 13.02}, "sites": [["Ti", "4g", 0, 0.2465, 0], ["Ti", "8l", 0, 0.2517, 0.3318], ["Ru", "2b", 0, 0.5, 0.5], ["Ru", "4i", 0, 0, 0.167], ["Ru", "4j", 0.5, 0, 0.3343], ["Ir", "2c", 0.5, 0.5, 0]], "relaxed_in": "r²SCAN", "before_relaxation": {"source": "a calculated one from the Alexandria database", "space_group": "Immm", "cell": {"a": 4.369, "b": 6.158, "c": 13.095}, "sites": [["Ti", "4g", 0, 0.2467, 0], ["Ti", "8l", 0, 0.2516, 0.3319], ["Ru", "2b", 0, 0.5, 0.5], ["Ru", "4i", 0, 0, 0.1669], ["Ru", "4j", 0.5, 0, 0.3343], ["Ir", "2c", 0.5, 0.5, 0]]}}, "notes_on_the_results": {"notes": ["The relaxed crystal is itself among the listed phases, one from Alexandria.", "No lower state came from starting with parallel spins."]}, "run_times": {"relaxation_and_ground_state": ["The learned potential PET-MAD, first guess at the structure, which DFT may not use (12 atoms): 12 s on 4 vCPUs (Intel Xeon).", "r²SCAN single point, 4 runs (12 atoms): from 10 s (48 k-points, spin-polarised) to 26 s (192 k-points, spin-polarised, light settings) on 4 vCPUs (AMD EPYC), summing to 72 s.", "r²SCAN single point (12 atoms, 540 k-points): 11 s on 16 vCPUs (AMD EPYC).", "r²SCAN relaxation, 2 runs (12 atoms): 11 s (240 k-points, 5 steps) and 16 s (540 k-points, 4 steps) on 16 vCPUs (AMD EPYC).", "r²SCAN single point with band energies (12 atoms, 243 k-points, bands at 220 k-points): 15 s on 16 vCPUs (AMD EPYC).", "r²SCAN single point with density of states (12 atoms, 135 k-points, 1,080-point k-mesh for the density of states): 12 s on 16 vCPUs (AMD EPYC).", "r²SCAN+SOC single point with density of states (12 atoms, 135 k-points, 1,080-point k-mesh for the density of states): 34 s on 16 vCPUs (AMD EPYC).", "Together these used 32 vCPU-minutes."]}}